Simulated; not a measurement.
{"formula": "ZnSc2GeO6", "space_group": "R3", "property": "Pockels effect", "method": {"name": "r²SCAN perturbation theory for χ⁽²⁾, the Raman tensors, the Born charges and the vibrations at Γ, in a clamped cell at 0 K and at low optical frequency", "program": "The DFT code, with our own scripts for combining those by Veithen, Gonze and Ghosez's formula", "known_error": "In our tests on ten bulk crystals with gaps over 1.5 eV in r²SCAN, a main entry was typically 16% from the measured one and 0.6 to 1.3 times it, but three or four times off against films of AlN and GaN, and other entries were rougher."}, "notes": ["r is in Voigt's notation, with x along a and z along c. Symmetry gives the entries that aren't listed, and all change sign in the inverted crystal.", "Each largest value is over all polarisations of the light and directions of the field. The field's sense, which isn't given, is the one that makes r positive, and its parts' signs follow that.", "A field E changes the refractive index n by −n³rE/2.", "r²SCAN can make the gap of an oxide of Zn far too narrow and the electrons' response too large, as in our tests it made ZnO's d₃₃ three times what Zu et al. (arXiv:2304.14532) measured.", "The remaining notes are on the crystal's structure and ground state.", "The gap in r²SCAN is typically 20 to 30% too narrow, by our tests."], "values": {"largest_r_pm_per_V": 3.06, "largest_n3r_pm_per_V": 27.6, "largest_n3r_over_the_permittivity_along_the_field_pm_per_V": 1.46, "of_the_largest_r": {"light_polarised": "at θ = 78° from z and φ = −14° from x", "field": "at θ = 35° from z and φ = −18° from x", "electrons_part_pm_per_V": 0.58, "ions_part_pm_per_V": 2.48, "clamped_permittivity_along_the_field": 21.2, "vibrations_that_give_most": [{"frequency_cm-1": 105, "part_pm_per_V": 0.94, "kinetic_energy": "70% on Zn and 15% on O"}, {"frequency_cm-1": 278, "part_pm_per_V": 0.64, "kinetic_energy": "50% on Sc and 48% on O"}, {"frequency_cm-1": 446, "part_pm_per_V": 0.36, "kinetic_energy": "83% on O and 12% on Ge"}]}, "of_the_largest_n3r_over_the_permittivity": {"light_polarised": "at θ = 71° from z and φ = −14° from x", "field": "at θ = 63° from z and φ = −18° from x", "refractive_index": 2.078, "r_pm_per_V": 2.76, "electrons_part_pm_per_V": 0.61, "ions_part_pm_per_V": 2.15, "clamped_permittivity_along_the_field": 17.0, "vibrations_that_give_most": [{"frequency_cm-1": 280, "part_pm_per_V": 0.59, "kinetic_energy": "52% on O and 45% on Sc"}, {"frequency_cm-1": 446, "part_pm_per_V": 0.58, "kinetic_energy": "83% on O and 12% on Ge"}]}, "r_pm_per_V": {"r13": -2.65, "r51": -1.23, "r22": -0.93, "r11": -0.9, "r33": 0.39, "r41": -0.09}, "electrons_parts_pm_per_V": {"r13": -0.46, "r51": -0.49, "r22": -0.03, "r11": -0.3, "r33": 0.56, "r41": 0.0}, "ions_parts_pm_per_V": {"r13": -2.18, "r51": -0.75, "r22": -0.9, "r11": -0.6, "r33": -0.17, "r41": -0.09}, "refractive_indices_for_light_polarised": {"across c": 2.084, "along c": 2.036}}, "structure": {"cell": {"a": 5.185, "c": 13.893}, "sites": [["Zn", "3a", 0, 0, 0], ["Sc", "3a", 0, 0, 0.2218], ["Sc", "3a", 0, 0, 0.729], ["Ge", "3a", 0, 0, 0.5212], ["O", "9b", 0.0349, 0.3376, 0.1233], ["O", "9b", 0.0447, 0.6617, 0.2818]], "relaxed_in": "r²SCAN", "starting_structure": "a calculated one from the Alexandria database"}, "ground_state": {"method": "r²SCAN", "program": "dft", "energy_above_hull_meV_per_atom": 63, "magnetic_order": "none"}, "notes_on_the_results": {"notes": ["The electrons' response keeps r²SCAN's own gap, which is about 4.2 eV on its k-mesh, though a mesh can miss the band edges. The cell is clamped, as above its acoustic resonances, so the part that a piezoelectric strain adds is left out.", "The product n³r is largest for about the same light and field as r."]}, "run_times": {"this_property": ["r²SCAN DFPT Raman tensors and χ⁽²⁾ with their ground state (10 atoms, 3×3×3 k-mesh, 4×4×4 k-mesh for the density and further k-points of its own for the field's response): 57 s on 16 vCPUs (Intel Xeon).", "r²SCAN DFPT Γ-point phonons, permittivity and Born charges with their ground state (10 atoms, 98 k-points, further k-points of its own for the field's response): 22 s on 16 vCPUs (Intel Xeon).", "Together these used 21 vCPU-minutes."]}}